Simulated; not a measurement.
{"formula": "Cu2VO3(PO4)", "space_group": "Cm", "property": "phonon spectrum", "method": {"name": "harmonic phonons by finite displacements in r²SCAN", "program": "Our DFT code for the forces and phonopy 4.13 for the interpolation, with our own scripts for the force constants and sums", "known_error": "In our tests of r²SCAN, 11 of 136 crystals with a measured structure had an imaginary mode, and in 7 crystals whose lowest mode was at 20i to 73i cm⁻¹, VASP's lay within 9 cm⁻¹ of it."}, "notes": ["The force constants are from frozen waves at 6 distinct wavevectors, on a superlattice that is at least 9 Å across.", "The LO–TO splitting is from Born charges and ε∞ found by perturbation theory in our DFT code with PBEsol+U, on the crystal as relaxed in PBEsol+U, with a U of 7 eV on Cu and 2.4 eV on V, so the longitudinal modes and the highest frequency are less sure than the rest.", "The optical frequencies at Γ are without the shift of the longitudinal modes.", "The zone's boundary is listed only where a wave doubles the cell.", "The dispersion's lines are in the reciprocal axes of the conventional cell, and run from Γ up to the wave that doubles the primitive cell. A point with * is interpolated, which is least sure for the lowest branches, and can make a real mode imaginary. At ζ = 0 the longitudinal modes have their shift for that direction. On a superlattice under 10 Å across, a low mode with * can be off by half or more, as one was in our test of HfVGe.", "A negative frequency is an imaginary one.", "Wavevectors q are in the reciprocal axes of the conventional cell. After ≡ comes the shortest equivalent one.", "The remaining notes are on the crystal's structure and ground state.", "r²SCAN can choose the wrong magnetic order, or give one to a crystal that really has none."], "caution": "Some of these results are doubtful; see the notes after them.", "values": {"has_imaginary_modes": true, "most_imaginary_frequency_cm-1": -49, "most_imaginary_at": "q = (0, 0, 1/2)", "highest_frequency_cm-1": 1150, "optical_frequencies_at_gamma_cm-1": [64, 71, 87, 142, 148, 167, 194, 197, 254, 259, 282, 298, 339, 365, 367, 401, 405, 444, 458, 509, 514, 568, 635, 786, 863, 887, 949, 1016, 1036, 1095], "highest_longitudinal_frequency_at_gamma_cm-1": 1150, "frequencies_at_zone_boundary_cm-1": {"q = (0, 0, 1/2)": [-49, 82, 93, 98, 126, 129, 143, 179, 182, 215, 216, 252, 256, 264, 276, 310, 337, 364, 390, 411, 427, 459, 524, 526, 578, 642, 822, 879, 879, 962, 1036, 1081, 1091], "q = (1, 0, 0) ≡ (0, 1, 0)": [-21, 71, 104, 114, 116, 138, 148, 172, 199, 206, 210, 235, 251, 266, 275, 317, 353, 369, 389, 397, 417, 461, 514, 525, 584, 646, 799, 893, 894, 952, 1033, 1052, 1113], "q = (1/2, 1/2, 1/2)": [23, 65, 79, 96, 118, 123, 151, 164, 172, 197, 223, 236, 246, 265, 287, 335, 353, 362, 385, 414, 434, 467, 519, 526, 575, 642, 796, 879, 908, 954, 1043, 1047, 1111], "q = (1, 0, 1/2)": [31, 64, 73, 79, 80, 113, 121, 129, 172, 190, 192, 249, 256, 282, 312, 339, 368, 368, 394, 402, 431, 465, 515, 525, 565, 642, 799, 896, 897, 944, 1038, 1051, 1106], "q = (1/2, 1/2, 0)": [37, 62, 70, 95, 115, 126, 128, 148, 182, 194, 223, 234, 244, 278, 292, 342, 352, 365, 390, 409, 437, 463, 513, 524, 581, 636, 811, 874, 913, 954, 1024, 1050, 1127]}, "dispersion_cm-1": {"(ζ, 0, 0)": {"ζ = 0": [0, 0, 0, 64, 71, 89, 142, 152, 167, 194, 197, 254, 259, 283, 302, 340, 367, 370, 401, 407, 444, 483, 509, 515, 568, 642, 829, 882, 887, 971, 1020, 1086, 1095], "ζ = 1/2*": [48, 59, 80, 99, 109, 116, 136, 137, 168, 204, 211, 235, 253, 278, 304, 338, 353, 377, 392, 402, 426, 476, 516, 521, 576, 639, 818, 888, 891, 958, 1028, 1069, 1104], "ζ = 1": [-21, 71, 104, 114, 116, 138, 148, 172, 199, 206, 210, 235, 251, 266, 275, 317, 353, 369, 389, 397, 417, 461, 514, 525, 584, 646, 799, 893, 894, 952, 1033, 1052, 1113]}, "(0, ζ, 0)": {"ζ = 0": [0, 0, 0, 65, 73, 87, 142, 148, 169, 197, 204, 254, 259, 282, 298, 339, 365, 379, 401, 405, 450, 458, 511, 514, 585, 635, 786, 863, 941, 949, 1016, 1036, 1150], "ζ = 1/3*": [-24, 47, 61, 72, 92, 110, 143, 159, 167, 175, 229, 241, 260, 273, 296, 339, 358, 367, 400, 410, 440, 454, 513, 518, 585, 639, 789, 866, 932, 952, 1019, 1039, 1143], "ζ = 1/2*": [-15, 33, 87, 90, 98, 138, 148, 164, 166, 175, 227, 242, 260, 265, 285, 343, 349, 360, 400, 412, 427, 455, 512, 522, 585, 642, 793, 870, 924, 953, 1023, 1042, 1135], "ζ = 1": [-21, 71, 104, 114, 116, 138, 148, 172, 199, 206, 210, 235, 251, 266, 275, 317, 353, 369, 389, 397, 417, 461, 514, 525, 584, 646, 799, 893, 894, 952, 1033, 1052, 1113]}, "(0, 0, ζ)": {"ζ = 0": [0, 0, 0, 64, 71, 99, 142, 149, 167, 194, 197, 254, 260, 282, 320, 344, 366, 367, 401, 405, 444, 460, 509, 517, 568, 635, 827, 887, 889, 969, 1032, 1082, 1095], "ζ = 1/4*": [-34, 42, 79, 101, 111, 118, 131, 139, 170, 206, 220, 245, 258, 278, 300, 335, 339, 370, 396, 411, 431, 460, 519, 520, 572, 639, 826, 883, 883, 966, 1034, 1082, 1093], "ζ = 1/2": [-49, 82, 93, 98, 126, 129, 143, 179, 182, 215, 216, 252, 256, 264, 276, 310, 337, 364, 390, 411, 427, 459, 524, 526, 578, 642, 822, 879, 879, 962, 1036, 1081, 1091]}}, "density_of_states": {"bin_width_cm-1": 100, "percent_of_modes": [11, 17, 15, 13, 9, 9, 3, 1, 6, 5, 6, 3], "percent_imaginary": 0.9}, "mean_frequency_cm-1": null, "zero_point_energy_meV_per_atom": null, "vibrational_entropy_J_per_K_mol_atoms": null, "isochoric_heat_capacity_J_per_K_mol_atoms": null}, "structure": {"cell": {"a": 7.282, "b": 8.116, "c": 4.823, "beta": 112.05}, "sites": [["Cu", "4b", 0, 0.1851, 0], ["V", "2a", 0.3064, 0, 0.5978], ["P", "2a", 0.7028, 0, 0.4132], ["O", "2a", 0.1126, 0, 0.2523], ["O", "2a", 0.5268, 0, 0.5238], ["O", "2a", 0.8929, 0, 0.7058], ["O", "4b", 0.196, 0.3436, 0.2366], ["O", "4b", 0.2968, 0.1659, 0.7964]], "relaxed_in": "r²SCAN", "starting_structure": "a calculated one from the Open Quantum Materials Database"}, "ground_state": {"method": "r²SCAN", "program": "our DFT code", "energy_above_hull_meV_per_atom": 8, "magnetic_order": "antiferromagnetic"}, "notes_on_the_results": {"notes": ["There are imaginary modes at 2 of the 6 wavevectors that were calculated. The lowest calculated mode is 49i cm⁻¹ at q = (0, 0, 1/2). It has 55% of its kinetic energy on Cu and 41% on O. O moves furthest. So the crystal would distort at 0 K, unless zero-point motion prevents it. Heat can make such a structure stable, which harmonic phonons can't show.", "The sums over the modes don't count as values, since they need every mode to be real. With every imaginary mode, which is 0.9% of all, taken as a real one of the same size, the sums over the zone give a mean frequency of 430 cm⁻¹, a zero-point energy of 79.9 meV per atom, and at 298 K an entropy of 20.2 and a heat capacity of 17.5 J/(K·mol of atoms). The lowest gap in the spectrum runs from 486 to 509 cm⁻¹.", "The forces are those of its calculated antiferromagnetic order at 0 K.", "The remaining notes are on the crystal's structure and ground state.", "The crystal's relaxation moved far from the starting structure.", "Without a U, the gap in r²SCAN of a compound with moments on an open d shell can be several times too narrow."]}, "run_times": {"this_property": ["Our DFT code, r²SCAN single point, 162 runs (spin-polarised): from 17 s (22 atoms, 96 k-points) to 1.8 min (44 atoms, 48 k-points) on 16 vCPUs, summing to 2.6 h.", "Our DFT code, PBEsol+U single point, 4 runs (22 atoms, spin-polarised): from 12 s (20 k-points, light settings) to 33 s (40 k-points) on 4 vCPUs (AMD EPYC), summing to 92 s.", "Our DFT code, PBEsol+U single point (22 atoms, 144 k-points, spin-polarised): 30 s on 16 vCPUs (AMD EPYC).", "Our DFT code, PBEsol+U search for the lowest filling of the orbitals, 2 runs (22 atoms, 12 k-points, spin-polarised, light settings): 12 to 37 s each on 4 vCPUs (AMD EPYC).", "Our DFT code, PBEsol+U relaxation (22 atoms, 40 k-points, spin-polarised, 8 steps): 26 s on 16 vCPUs (AMD EPYC).", "Our DFT code, PBEsol+U single point with band energies, 3 runs (22 atoms, 144 k-points, spin-polarised): from 31 s (bands at 31 k-points) to 55 s (bands at 104 k-points) on 16 vCPUs (AMD EPYC), summing to 2.0 min.", "Our DFT code, PBEsol+U DFPT permittivity and Born charges with their ground state (22 atoms, 60 k-points, further k-points of its own for the field's response, spin-polarised): 85 s on 16 vCPUs (AMD EPYC).", "phonopy, phonon spectrum and thermal properties from given force constants (11 atoms): 10 s on 4 vCPUs (Intel Xeon).", "phonopy, phonon density of states from given force constants (11 atoms): 4 s on 4 vCPUs (Intel Xeon).", "phonopy, phonon dispersion from given force constants (11 atoms): 2 s on 4 vCPUs (AMD EPYC).", "Together these used 43 vCPU-hours."]}}